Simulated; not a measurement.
{"material": "Cmcm Nb₂B₃(010) on P4/mbm Mo₃B₂(100)", "family": "joints between two conductors", "design": {"substrate": "Mo3B2", "film": "Nb2B3", "fit": 1}, "method": "One abrupt interface between two stoichiometric slabs in vacuum, at 0 K, with the film strained to the substrate. Indices are on the axes of each space group's standard setting. Each crystal was relaxed beforehand in r²SCAN+rVV10 in VASP. The learned potential PET-MAD ranked its faces and endings, and with D3 chose the arrangement, and but for magnetic metals and some other magnets set the film's thinning and inner displacements and each slab's far face, which DFT holds as they are. r²SCAN+rVV10 in our DFT code (PAW, 480 eV, dipole correction) relaxed up to 6 Å on each side of the interface, and the same atoms of each slab alone, for up to three pairs of endings. The values are those of the pair with the highest work of separation less the cost of its two cuts, which is the potential's less what the bare slabs gain in DFT.", "check_against_measurements": {"summary": "The works were compared with published values for 30 pairs. The 6 pairs of solid elements, whose values rest on estimated surface energies, were 0.27 J/m² off (root mean square), but the 24 of a metal on a carbide, nitride or boride, mostly measured as liquid drops and then raised by 28% (the median by which the solid metals' calculated surface energies exceed their liquids' measured surface tensions), were 1.3 J/m² too high on average, and their differences hardly beat predicting none (1.15 against 1.26 J/m²). The work functions of 41 faces, nearly all of elements, were 0.31 eV off, and 0.11 eV too low on average. Works between other compounds, and the distance, are unchecked. About a fifth of the library was added after this comparison: most of its magnets, ordered alloys and semimetals, every crystal of over 24 atoms, and those with Pr, Nd or a noble gas.", "properties": {"work of separation": {"bar": "missed, with an error in a change of 1.18 J/m², against a bar of 0.45 and 1.44 for predicting no change", "least_change_taken_as_resolved": "1.45 J/m²"}, "contact potential": {"bar": "missed, with an error in a change of 0.41 eV, against a bar of 0.30 and 0.82 for predicting no change", "least_change_taken_as_resolved": "0.45 eV"}}}, "warnings": ["Nothing tests how far the two crystals would react in time, or whether this interface could be grown. Other faces, endings or oxygen contents can give very different values."], "substrate": {"formula": "Mo3B2", "space_group": "P4/mbm", "lattice_lengths_A": [6.01, 6.01, 3.142], "face": "(100)", "cells_in_the_ending": 1, "outer_planes_before_relaxing": "Mo, B at 0.7 Å, Mo at 1.0 Å, Mo at 2.0 Å", "on_the_relaxed_bare_face": "each element's outermost atom lies at a depth of 0.0 Å for Mo and 0.7 Å for B", "bare_work_function_eV": 3.83}, "film": {"formula": "Nb2B3", "space_group": "Cmcm", "lattice_lengths_A": [3.302, 19.476, 3.123], "face": "(010)", "cells_in_the_ending": 1, "outer_planes_before_relaxing": "Nb, B at 0.7 Å, B at 1.7 Å, Nb at 2.6 Å", "on_the_relaxed_bare_face": "each element's outermost atom lies at a depth of 0.0 Å for Nb and 0.8 Å for B", "note": "The lattice lengths are the unstrained crystal's, and the bare levels the strained film's.", "bare_work_function_eV": 4.45}, "fit": "2 cells of Nb₂B₃(010) on 1 of Mo₃B₂(100), with [100] along [001], in 18.9 Å² and 60 atoms; the film is strained by −3.8% and −4.8% in the plane and +2.7% along its normal", "values": {"work_of_separation_J_per_m2": 5.6, "shortest_distance_across_A": 2.47, "contact_potential_eV": 0.61}, "standard_errors": {"work_of_separation_J_per_m2": 0.14, "contact_potential_eV": 0.36, "shortest_distance_across_A": 0.09}, "definitions": {"work_of_separation_J_per_m2": "The energy to part the interface into two relaxed slabs, with the film still strained.", "shortest_distance_across_A": "The shortest distance between an atom of the substrate and one of the film.", "contact_potential_eV": "The film's work function less the substrate's, on the bare faces that join.", "standard_errors": "Rough allowances for tied endings, a field in a slab, charge in r²SCAN's bands or a semimetal's gap on the k-mesh. They aren't statistical, and leave out the method's own error."}, "search": ["the learned potential PET-MAD, with D3's dispersion, relaxed 30 placings of 3 pairs of endings, and has a work of separation of 6.20 J/m² for this one", "Mo₃B₂ ends, before relaxing and in one cell of its face, in Mo, B at 0.7 Å, Mo at 1.0 Å, Mo at 2.0 Å", "Nb₂B₃ ends, before relaxing and in one cell of its face, in Nb, B at 0.7 Å, B at 1.7 Å, Nb at 2.6 Å"], "other_endings": ["in the same DFT with Mo₃B₂ ending in Mo, B at 0.4 Å, Mo at 1.0 Å, B at 1.7 Å, which ranks 0.02 J/m² behind: contact potential −0.11 eV and work of separation 5.32 J/m², with a bare work function of 4.56 eV for Mo₃B₂ and Nb–B nearest across (its joined cell's furthest atom, of B, moved 0.21 Å)", "in the same DFT with Mo₃B₂ ending in B, Mo at 0.4 Å, Mo at 1.3 Å, B at 1.7 Å, which ranks 0.42 J/m² behind: contact potential −0.22 eV and work of separation 5.19 J/m², with a bare work function of 4.67 eV for Mo₃B₂ and Nb–B nearest across (its joined cell's furthest atom, of Nb, moved 0.23 Å)", "another pair of endings ties with the first, in this ranking or in the potential's alone, so its values could have come first"], "bonding": "shortest distance across 2.47 Å (B–Mo, the film's atom first); contacts within 1.17 times their covalent radii and 0.7 Å of both atoms' shortest: B–Mo 5.3 per nm² at 2.47 Å, Nb–B 10.6 per nm² at 2.54 Å, Nb–Mo 31.8 per nm² at 2.67–3.17 Å", "structure": {"cell_A": [[3.142, 0.0, 0.0], [0.0, 6.01, 0.0], [0.0, 0.0, 44.8]], "symbols": "B Mo Mo B Mo B Mo Mo B Mo B Mo Mo B Mo B Mo Mo B Mo Nb B B Nb B B Nb B B Nb Nb B B Nb B B Nb B B Nb Nb B B Nb B B Nb B B Nb Nb B B Nb B B Nb B B Nb", "substrate_atoms": 20, "positions_from_the_learned_potential_A": [[0.0, 2.41, 7.06], [1.57, 3.98, 7.37], [1.57, 1.04, 8.06], [0.0, 5.34, 8.48], [3.14, 3.03, 9.22], [0.0, 0.7, 9.78], [1.57, 5.01, 10.25], [1.57, 1.95, 11.16], [0.0, 3.69, 11.51], [0.0, 0.0, 12.18], [0.0, 2.33, 12.86], [1.57, 4.04, 13.22], [1.57, 1.03, 14.14], [0.0, 5.34, 14.5], [0.0, 3.01, 15.18], [0.0, 0.7, 15.86], [1.57, 4.97, 16.23], [1.57, 1.99, 17.1], [0.0, 3.69, 17.52], [3.14, 5.96, 18.11], [3.14, 5.65, 37.74], [1.57, 1.14, 37.01], [1.57, 5.66, 36.06], [0.0, 1.15, 35.11], [1.57, 5.66, 34.2], [1.57, 1.15, 33.3], [0.0, 5.66, 32.39], [1.57, 1.15, 31.45], [1.57, 5.66, 30.5], [3.14, 1.15, 29.73], [1.57, 5.66, 27.83], [3.14, 1.15, 27.06], [0.0, 5.66, 26.1], [1.57, 1.15, 25.16], [0.0, 5.65, 24.25], [0.0, 1.14, 23.36], [1.57, 5.64, 22.41], [0.0, 1.14, 21.55], [0.0, 5.63, 20.53], [1.57, 1.19, 19.87], [3.14, 2.65, 37.74], [1.57, 4.15, 37.01], [1.57, 2.65, 36.06], [0.0, 4.15, 35.11], [1.57, 2.65, 34.2], [1.57, 4.15, 33.3], [0.0, 2.65, 32.39], [1.57, 4.15, 31.45], [1.57, 2.65, 30.5], [3.14, 4.15, 29.73], [1.57, 2.65, 27.83], [3.14, 4.15, 27.06], [0.0, 2.65, 26.1], [1.57, 4.15, 25.16], [0.0, 2.65, 24.26], [0.0, 4.16, 23.35], [1.57, 2.67, 22.46], [3.14, 4.16, 21.45], [3.14, 2.66, 20.68], [1.57, 4.06, 19.5]], "relaxed_positions_A": [[0.0, 2.41, 7.06], [1.57, 3.98, 7.37], [1.57, 1.04, 8.06], [0.0, 5.34, 8.48], [3.14, 3.03, 9.22], [0.0, 0.7, 9.78], [1.57, 5.01, 10.25], [1.57, 1.95, 11.16], [0.0, 3.69, 11.51], [0.0, 0.0, 12.18], [0.0, 2.33, 12.86], [1.57, 4.04, 13.23], [1.57, 1.04, 14.14], [0.0, 5.35, 14.5], [0.0, 3.02, 15.2], [0.0, 0.7, 15.86], [1.57, 4.96, 16.25], [1.57, 1.99, 17.09], [0.0, 3.68, 17.54], [3.14, 5.97, 18.12], [3.14, 5.66, 37.79], [1.57, 1.15, 37.07], [1.57, 5.66, 36.12], [0.0, 1.16, 35.16], [1.57, 5.67, 34.26], [1.57, 1.16, 33.35], [-0.0, 5.67, 32.45], [1.57, 1.16, 31.51], [1.57, 5.67, 30.56], [3.14, 1.16, 29.79], [1.57, 5.67, 27.89], [3.14, 1.16, 27.11], [-0.0, 5.67, 26.16], [1.57, 1.16, 25.22], [0.0, 5.66, 24.3], [0.0, 1.16, 23.4], [1.57, 5.65, 22.46], [0.0, 1.15, 21.57], [0.0, 5.64, 20.57], [1.57, 1.19, 19.89], [3.14, 2.66, 37.79], [1.57, 4.16, 37.07], [1.57, 2.66, 36.12], [0.0, 4.16, 35.16], [1.57, 2.66, 34.26], [1.57, 4.16, 33.35], [-0.0, 2.66, 32.45], [1.57, 4.16, 31.51], [1.57, 2.66, 30.56], [3.14, 4.16, 29.79], [1.57, 2.66, 27.89], [3.14, 4.16, 27.11], [-0.0, 2.66, 26.16], [1.57, 4.16, 25.22], [0.0, 2.66, 24.3], [0.0, 4.17, 23.4], [1.57, 2.68, 22.49], [3.14, 4.17, 21.48], [3.14, 2.68, 20.67], [1.57, 4.05, 19.5]], "largest_force_eV_per_A": 0.016}, "run_times": ["structure search with the learned potential PET-MAD and D3 (60 atoms): 122 s on 16 vCPUs (Intel Xeon).", "r²SCAN+rVV10 relaxation of a slab in our DFT code, 7 runs (20 to 60 atoms): 33 to 201 s each on 16 vCPUs (AMD EPYC, Intel Xeon).", "r²SCAN+rVV10 single point of a slab in our DFT code, 7 runs (20 to 60 atoms): 17 to 295 s each on 16 vCPUs (AMD EPYC)."]}